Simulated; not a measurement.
{"material": "amorphous SiO₂/largely crystalline HfO₂ with an oxide layer of 75% Sm and 25% Ta", "family": "dipole layers between amorphous silica and largely crystalline hafnia", "design": {"dopant": "Sm", "codopant": "Ta", "share": 25}, "added_cations_1e14_per_cm2": {"Sm": 5.44, "Ta": 1.81}, "method": "Learned potentials made this structure. NEP89 quenched the two films, and PET-MAD relaxed them, and then, with every mass set to 25 u, melted the middle of the stack at 5000 K, held it at 3200 K for 4.5 ps, cooled it to 1400 K in 9 ps and then to 100 K, and relaxed it. r²SCAN in our DFT code at 500 eV (PAW, Γ point, dipole correction) then relaxed it for up to 12 steps, towards 0.12 eV/Å. Atoms tagged 0 stayed where the potentials put them, and those tagged 2 moved as one body. The undoped stacks' and crystalline oxides' values were calculated beforehand in our DFT code, with the same PAW files. A threshold shift is the vacuum step of a blank, which is the same stack with a layer of HfO₂, less this stack's. The learned potential is poor for open 4f shells, so it melted Y in place of Sm, and only the DFT relaxation tells the two apart. There Sm is trivalent, with its 4f electrons held in the core, so their levels are left out of the gap.", "check_against_measurements": "This method missed its check: for six elements, differences between mean shifts were 0.32 V off, where 0.25 was allowed and predicting no change gives 0.44. That supports a large change's direction, and not its size. The other quantities are unchecked. No measured shift was compared for Sm.", "limits": "There is no silicon channel, gate metal or fixed charge, and the layer was put at the interface by hand. The potentials have no explicit long-range electrostatics. PET-MAD's energies favour large dipoles more than r²SCAN's do, so it probably exaggerates differences between layers. The slab's free faces can set its gap. The melt's height is fixed by an assumed volume for each oxide, which the added thickness mostly repeats.", "note": "This is one small glass. Its step scatters from glass to glass by 0.6 to 1.2 V, depending on the layer, so only the mean of many is a prediction. A state's shares are as our DFT code divides it among the atoms, and another division would give other shares.", "caution": "Some of these results are doubtful; see the notes after them.", "zero_of_the_shifts": "The blank only adds HfO₂ to HfO₂, which should shift nothing, yet its vacuum step lies 0.26 ± 0.05 V from that of the stack with no layer, for an unknown cause. So the zero of these shifts is unsure by about that much, and those from the blank were mostly more negative than the measured ones.", "threshold_shift_of_all_cells_V": {"mean": -0.351, "standard_error": 0.07, "cells": 128, "mean_from_the_stack_with_no_layer": -0.087}, "r2SCAN": {"vacuum_step_hafnia_less_silica_eV": -0.965, "slab_gap_eV": 3.973, "highest_filled_state_shares": {"O": 0.95, "Si": 0.0, "Hf": 0.04, "Sm": 0.0, "Ta": 0.0}, "lowest_empty_state_shares": {"O": 0.44, "Si": 0.0, "Hf": 0.5, "Sm": 0.0, "Ta": 0.06}, "threshold_shift_V": -0.71, "largest_force_left_eV_per_angstrom": 0.103, "dopants": {"Sm": {"effective_coordination_number": 4.99, "oxygen_bond_angstrom": 2.302, "share_of_its_oxygens_on_Si": 0.3, "share_of_its_oxygens_on_Hf": 0.67}, "Ta": {"effective_coordination_number": 4.69, "oxygen_bond_angstrom": 1.937, "share_of_its_oxygens_on_Si": 0.09, "share_of_its_oxygens_on_Hf": 0.73}}, "Si_O_Si_bridges": 43, "oxygens_on_one_Si": 10, "O_O_bonds": 0}, "structure_from_the_learned_potentials": {"cell_angstrom": [10.5, 10.5, 30.0], "elements": "O O O Si O O O Si Si Si O O O O Si O O O O O O O O O O Si Si O O O Si Si O Si O O Si O O O Si Si Si O Si O O Si O O O O O O O O Si O Si O O Si Si O Si O Si Si O Si O O O Hf O O Hf O O Hf O O O Hf O O Hf Hf Hf O O Hf Hf O O O Hf Hf O O O O O O O Hf O Hf Hf Hf O O O O O O O Hf O O Hf O O Hf O Hf O O O Hf Hf O Hf O O O O O O O O Hf Hf O Sm Sm O O Sm O Sm O O Sm Ta Sm Ta O O O O O O O O O", "tags": "1001110110101101100000101001101011100010000010100111001000101100001101112212211111121222211122112122221221111212122211112211211111112121122221211111111111111111111111", "positions_angstrom": [[6.728, 1.059, 11.739], [8.244, 7.063, 5.356], [1.873, 1.411, 7.175], [9.343, 8.901, 13.932], [7.684, 5.202, 14.376], [2.29, 6.486, 10.404], [1.326, 9.439, 7.445], [5.741, 5.55, 12.009], [10.032, 2.868, 9.764], [7.905, 9.722, 8.652], [1.888, 6.142, 13.504], [9.821, 8.393, 6.634], [7.306, 5.89, 11.921], [9.363, 8.934, 15.562], [4.308, 3.884, 6.565], [2.62, 1.439, 11.486], [4.971, 5.2, 10.648], [9.495, 9.501, 8.981], [7.973, 9.884, 5.441], [5.726, 4.216, 5.841], [7.394, 2.097, 5.709], [3.8, 10.243, 7.67], [8.916, 2.071, 10.672], [7.485, 3.846, 7.758], [6.45, 3.207, 10.187], [7.238, 3.66, 6.145], [0.405, 1.994, 6.925], [5.793, 0.671, 17.872], [5.564, 4.315, 13.179], [1.698, 5.361, 7.911], [4.931, 8.308, 13.277], [2.68, 9.256, 8.292], [6.926, 5.585, 9.172], [3.369, 0.769, 10.24], [0.998, 3.057, 10.375], [7.784, 0.582, 7.771], [1.443, 4.853, 6.381], [3.001, 4.612, 5.87], [9.719, 7.06, 19.506], [8.394, 4.509, 5.366], [8.338, 4.94, 8.616], [3.43, 1.327, 7.565], [1.965, 6.646, 8.851], [0.536, 7.417, 8.908], [6.147, 10.162, 11.196], [4.382, 4.26, 8.169], [9.364, 4.355, 9.674], [0.031, 8.687, 8.037], [7.431, 8.528, 7.613], [2.414, 9.969, 9.768], [6.012, 8.994, 12.278], [4.696, 0.002, 10.644], [0.649, 3.451, 6.288], [0.347, 5.81, 5.578], [7.077, 9.654, 9.993], [4.195, 2.248, 6.478], [9.213, 5.822, 5.893], [9.158, 5.789, 7.52], [6.947, 3.797, 14.007], [9.852, 1.128, 6.045], [4.13, 5.675, 15.702], [1.849, 2.864, 11.773], [8.248, 0.815, 6.217], [3.086, 7.684, 8.232], [8.273, 8.459, 6.198], [10.147, 2.132, 8.32], [8.392, 6.05, 13.156], [5.67, 4.486, 9.354], [3.798, 1.894, 9.037], [7.417, 2.417, 11.246], [0.456, 8.755, 13.599], [4.818, 6.655, 12.785], [9.198, 1.078, 22.368], [5.275, 9.915, 23.069], [10.252, 1.81, 19.198], [4.001, 2.772, 24.266], [5.474, 6.235, 22.756], [0.643, 9.793, 20.473], [9.58, 7.946, 21.997], [1.936, 4.46, 20.462], [8.136, 7.34, 17.538], [7.535, 5.015, 19.62], [8.514, 7.609, 13.42], [2.894, 7.798, 24.013], [5.442, 9.562, 20.919], [1.106, 4.448, 22.573], [5.368, 2.702, 22.726], [7.828, 1.035, 23.904], [0.437, 6.444, 22.556], [5.526, 8.313, 14.749], [1.08, 3.727, 17.361], [8.74, 9.323, 17.507], [2.654, 4.451, 23.875], [3.455, 9.753, 24.461], [9.011, 3.758, 21.956], [7.197, 7.105, 21.645], [0.036, 2.646, 22.833], [1.555, 0.944, 19.773], [6.074, 8.184, 23.558], [6.923, 6.023, 24.253], [3.861, 4.355, 22.23], [6.389, 4.421, 22.349], [5.598, 7.664, 18.671], [8.788, 9.556, 23.866], [1.2, 8.393, 23.103], [8.898, 3.374, 19.86], [1.712, 0.929, 17.764], [10.491, 2.11, 17.091], [5.761, 0.829, 19.926], [8.049, 7.657, 23.427], [0.05, 5.983, 15.584], [9.197, 2.705, 24.386], [3.693, 0.801, 19.424], [1.523, 2.781, 24.438], [1.625, 6.207, 24.317], [1.178, 0.789, 22.898], [0.194, 9.075, 17.868], [7.63, 7.306, 19.564], [5.653, 3.736, 17.848], [4.995, 6.121, 20.67], [10.286, 9.885, 22.304], [3.928, 7.825, 22.354], [0.44, 0.85, 15.46], [3.738, 0.526, 17.373], [6.212, 0.092, 24.644], [5.531, 4.37, 19.726], [2.769, 8.603, 19.367], [1.552, 2.54, 20.99], [3.435, 4.448, 19.188], [4.382, 7.994, 20.254], [7.077, 2.318, 17.27], [3.419, 8.771, 13.042], [7.96, 4.349, 23.751], [3.856, 2.065, 16.295], [6.492, 0.974, 22.339], [0.078, 4.529, 19.711], [1.595, 6.526, 20.836], [6.722, 2.788, 24.234], [9.353, 6.081, 23.763], [3.878, 0.976, 22.39], [4.079, 6.063, 24.275], [3.466, 5.046, 13.82], [2.754, 1.172, 24.037], [7.374, 2.058, 19.422], [9.959, 5.521, 17.636], [4.792, 7.574, 16.548], [1.432, 6.637, 17.997], [6.848, 2.816, 15.248], [9.668, 1.606, 13.837], [8.788, 10.253, 13.313], [1.807, 7.756, 12.092], [8.546, 0.857, 16.982], [7.879, 9.288, 19.329], [1.138, 9.355, 15.752], [0.959, 7.835, 19.274], [3.264, 3.993, 16.973], [0.442, 4.692, 14.377], [9.822, 5.357, 12.883], [9.898, 3.331, 15.216], [8.793, 3.477, 17.701], [5.221, 2.637, 20.649], [3.31, 9.248, 16.488], [2.193, 4.001, 14.903], [0.697, 2.816, 12.911], [2.965, 3.914, 12.214], [7.773, 3.09, 12.739]]}, "structure_after_r2SCAN": {"cell_angstrom": [10.5, 10.5, 30.0], "elements": "O O O Si O O O Si Si Si O O O O Si O O O O O O O O O O Si Si O O O Si Si O Si O O Si O O O Si Si Si O Si O O Si O O O O O O O O Si O Si O O Si Si O Si O Si Si O Si O O O Hf O O Hf O O Hf O O O Hf O O Hf Hf Hf O O Hf Hf O O O Hf Hf O O O O O O O Hf O Hf Hf Hf O O O O O O O Hf O O Hf O O Hf O Hf O O O Hf Hf O Hf O O O O O O O O Hf Hf O Sm Sm O O Sm O Sm O O Sm Ta Sm Ta O O O O O O O O O", "tags": "1001110110101101100000101001101011100010000010100111001000101100001101112212211111121222211122112122221221111212122211112211211111112121122221211111111111111111111111", "positions_angstrom": [[6.683, 1.042, 11.696], [8.244, 7.063, 5.356], [1.873, 1.411, 7.175], [9.114, 8.817, 13.944], [7.507, 5.162, 14.361], [2.277, 6.447, 10.39], [1.326, 9.439, 7.445], [5.586, 5.54, 11.988], [10.007, 2.862, 9.766], [7.905, 9.722, 8.652], [1.724, 6.112, 13.439], [9.821, 8.393, 6.634], [7.159, 5.817, 11.882], [9.005, 8.818, 15.568], [4.308, 3.884, 6.565], [2.604, 1.412, 11.485], [4.885, 5.205, 10.593], [9.495, 9.501, 8.981], [7.973, 9.884, 5.441], [5.726, 4.216, 5.841], [7.394, 2.097, 5.709], [3.8, 10.243, 7.67], [8.866, 2.103, 10.696], [7.485, 3.846, 7.758], [6.394, 3.205, 10.15], [7.238, 3.66, 6.145], [0.405, 1.994, 6.925], [5.452, 0.476, 17.904], [5.389, 4.31, 13.142], [1.698, 5.361, 7.911], [4.821, 8.325, 13.2], [2.68, 9.256, 8.292], [6.917, 5.585, 9.159], [3.358, 0.765, 10.232], [0.979, 3.014, 10.358], [7.784, 0.582, 7.771], [1.443, 4.853, 6.381], [3.001, 4.612, 5.87], [9.158, 6.894, 19.268], [8.394, 4.509, 5.366], [8.338, 4.94, 8.616], [3.43, 1.327, 7.565], [1.965, 6.646, 8.851], [0.536, 7.417, 8.908], [6.121, 10.134, 11.164], [4.382, 4.26, 8.169], [9.368, 4.358, 9.664], [0.031, 8.687, 8.037], [7.431, 8.528, 7.613], [2.388, 9.979, 9.753], [5.934, 8.934, 12.186], [4.692, -0.014, 10.566], [0.649, 3.451, 6.288], [0.347, 5.81, 5.578], [7.087, 9.637, 9.986], [4.195, 2.248, 6.478], [9.213, 5.822, 5.893], [9.158, 5.789, 7.52], [6.735, 3.77, 13.996], [9.852, 1.128, 6.045], [4.026, 5.577, 15.652], [1.814, 2.829, 11.763], [8.248, 0.815, 6.217], [3.086, 7.684, 8.232], [8.273, 8.459, 6.198], [10.147, 2.132, 8.32], [8.239, 5.954, 13.111], [5.643, 4.504, 9.342], [3.798, 1.894, 9.037], [7.331, 2.423, 11.223], [0.244, 8.734, 13.683], [4.68, 6.66, 12.751], [8.65, 0.928, 22.35], [4.727, 9.764, 23.05], [9.857, 1.637, 19.11], [3.453, 2.622, 24.248], [4.926, 6.085, 22.738], [0.098, 9.665, 20.482], [9.028, 7.778, 21.932], [1.466, 4.279, 20.471], [7.267, 7.472, 17.374], [7.075, 4.9, 19.614], [8.389, 7.501, 13.357], [2.346, 7.647, 23.994], [4.932, 9.413, 20.931], [0.558, 4.298, 22.555], [4.82, 2.552, 22.708], [7.28, 0.885, 23.886], [-0.111, 6.294, 22.538], [5.428, 8.375, 14.655], [0.7, 3.576, 17.293], [8.248, 9.275, 17.462], [2.106, 4.301, 23.857], [2.907, 9.602, 24.443], [8.485, 3.616, 21.923], [6.64, 6.964, 21.618], [-0.512, 2.496, 22.815], [1.108, 0.739, 19.718], [5.525, 8.033, 23.54], [6.375, 5.872, 24.235], [3.312, 4.205, 22.212], [5.84, 4.27, 22.331], [5.148, 7.54, 18.851], [8.24, 9.406, 23.848], [0.652, 8.242, 23.085], [8.416, 3.285, 19.809], [1.356, 0.713, 17.696], [10.101, 1.961, 17.057], [5.336, 0.683, 19.952], [7.501, 7.506, 23.409], [-0.126, 5.96, 15.47], [8.649, 2.555, 24.367], [3.305, 0.663, 19.417], [0.975, 2.631, 24.42], [1.076, 6.056, 24.299], [0.63, 0.639, 22.879], [-0.309, 8.985, 17.914], [7.139, 7.266, 19.593], [5.264, 3.64, 17.894], [4.402, 5.97, 20.688], [9.737, 9.735, 22.286], [3.38, 7.675, 22.336], [0.055, 0.748, 15.454], [3.426, 0.366, 17.374], [5.664, -0.058, 24.626], [5.067, 4.258, 19.785], [2.195, 8.566, 19.441], [1.078, 2.357, 20.94], [2.984, 4.272, 19.228], [3.82, 7.881, 20.278], [6.616, 2.183, 17.246], [3.331, 8.829, 12.926], [7.412, 4.198, 23.733], [3.656, 1.9, 16.286], [5.943, 0.824, 22.321], [-0.365, 4.362, 19.656], [1.019, 6.378, 20.806], [6.174, 2.637, 24.216], [8.805, 5.931, 23.745], [3.33, 0.826, 22.372], [3.531, 5.913, 24.257], [3.309, 5.052, 13.801], [2.205, 1.021, 24.018], [6.944, 1.938, 19.413], [9.583, 5.317, 17.473], [4.962, 7.441, 16.535], [1.022, 6.577, 17.98], [6.528, 2.81, 15.233], [9.469, 1.522, 13.677], [8.536, 10.11, 13.233], [1.63, 7.813, 12.041], [8.095, 0.749, 16.917], [7.514, 9.206, 19.38], [0.879, 9.207, 15.903], [0.437, 7.701, 19.268], [2.994, 3.883, 16.942], [0.268, 4.627, 14.301], [9.643, 5.23, 12.795], [9.646, 3.322, 15.119], [8.354, 3.31, 17.642], [4.77, 2.496, 20.64], [3.159, 9.09, 16.526], [2.015, 3.967, 14.831], [0.644, 2.76, 12.874], [2.908, 3.898, 12.185], [7.592, 3.079, 12.736]]}, "notes_on_the_results": {"known_limit": "Where our DFT code holds a lanthanide's 4f shell in the core, it uses pslibrary's PAW files with an added f projector. That projector was set by agreement with VASP, so a repeat in VASP isn't wholly independent. "}, "run_times": ["melt and quench of 2 cells with the learned potential PET-MAD, 64 runs (166 atoms): 3,091 to 5,809 s each on 4 vCPUs (AMD EPYC, Intel Xeon).", "r²SCAN relaxation in our DFT code, 128 runs (166 atoms): 147 to 1,119 s each on 16 vCPUs (AMD EPYC, Intel Xeon).", "HSE06 single point in our DFT code, 4 runs (166 atoms): 480 to 665 s each on 16 vCPUs (AMD EPYC)."]}